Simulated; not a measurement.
{"formula": "TiTaGeC", "space_group": "P-6m2", "property": "Bader charges", "method": {"name": "r²SCAN, with Bader's analysis of the density", "program": "our DFT code", "known_error": "In our tests on over 100 crystals, our DFT code's and VASP's mean charges of an element differed by 0.01 e in the median, and by about 0.3 e at most, in perchlorates, where our DFT code's match a calculation with all the electrons."}, "notes": ["Sites are numbered by element in the order of the structure's list, and are given only where an element's atoms differ by 0.05 e or more.", "A Bader charge is not an oxidation state: in a salt it's usually smaller, and in an alloy it also counts how the atoms share the space.", "Our own script averages the atoms' charges, and gives any maximum of the density on a bond between two like atoms of a non-metal or metalloid to those atoms.", "Electrons between the atoms, as in an electride, count as an atom's unless the density has a maximum there.", "The values leave out spin–orbit coupling."], "values": {"mean_charges_e": {"Ti": 1.53, "Ta": 1.45, "Ge": -0.97, "C": -2.01}, "charges_of_unlike_sites_e": {"Ge1": -0.9, "Ge2": -1.04}, "mean_basin_volumes_Å3": {"Ti": 9.3, "Ta": 13.1, "Ge": 20.3, "C": 12.1}}, "structure": {"cell": {"a": 3.125, "c": 12.935}, "sites": [["Ti", "2g", 0, 0, 0.3423], ["Ta", "2h", "1/3", "2/3", 0.159], ["Ge", "1a", 0, 0, 0], ["Ge", "1d", "1/3", "2/3", 0.5], ["C", "2i", "2/3", "1/3", 0.2547]], "relaxed_in": "r²SCAN", "starting_structure": "a calculated one from the Open Quantum Materials Database"}, "ground_state": {"method": "r²SCAN", "program": "our DFT code", "energy_above_hull_meV_per_atom": 10, "magnetic_order": "none"}, "run_times": {"this_property": ["Our DFT code, r²SCAN single point with Bader charges (8 atoms, 1,024 k-points): 27 s on 4 vCPUs (AMD EPYC)."]}}